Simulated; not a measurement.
{"formula": "Na4CdH6", "space_group": "Cc", "property": "Bader charges", "method": {"name": "r²SCAN, with Bader's analysis of the density", "program": "our DFT code", "known_error": "In our tests on over 100 crystals, our DFT code's and VASP's mean charges of an element differed by 0.01 e in the median, and by about 0.3 e at most, in perchlorates, where our DFT code's match a calculation with all the electrons."}, "notes": ["Sites are numbered by element in the order of the structure's list, and are given only where an element's atoms differ by 0.05 e or more.", "A Bader charge is not an oxidation state: in a salt it's usually smaller, and in an alloy it also counts how the atoms share the space.", "Our own script averages the atoms' charges, and gives any maximum of the density on a bond between two like atoms of a non-metal or metalloid to those atoms.", "The remaining notes are on the crystal's structure and ground state.", "The gap in r²SCAN is typically 20 to 30% too narrow, by our tests."], "structure": {"cell": {"a": 11.107, "b": 6.164, "c": 11.318, "beta": 113.04}, "sites": [["Na", "4a", 0, 0.1167, 0], ["Na", "4a", 0.0401, 0.375, 0.2988], ["Na", "4a", 0.2167, 0.3005, 0.6282], ["Na", "4a", 0.3385, 0.1199, 0.9729], ["Cd", "4a", 0.2841, 0.2344, 0.2352], ["H", "4a", 0.0241, 0.2348, 0.4734], ["H", "4a", 0.201, 0.0012, 0.764], ["H", "4a", 0.2137, 0.291, 0.0628], ["H", "4a", 0.2429, 0.4785, 0.3073], ["H", "4a", 0.3954, 0.1899, 0.5972], ["H", "4a", 0.4588, 0.21, 0.3064]], "relaxed_in": "r²SCAN", "starting_structure": "a calculated one from the Alexandria database"}, "values": {"mean_charges_e": {"Na": 0.84, "Cd": 0.45, "H": -0.64}, "charges_of_unlike_sites_e": {"H1": -0.81, "H2": -0.54, "H3": -0.56, "H4": -0.57, "H5": -0.81, "H6": -0.53}, "mean_basin_volumes_Å3": {"Na": 10.9, "Cd": 25.8, "H": 18.1}}, "ground_state": {"method": "r²SCAN", "program": "our DFT code", "energy_above_hull_meV_per_atom": 43, "magnetic_order": "none"}, "run_times": {"this_property": ["Our DFT code, r²SCAN single point with Bader charges (22 atoms, 108 k-points): 9 s on 16 vCPUs (Intel Xeon)."]}}